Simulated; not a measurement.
{"formula": "Zr2NbC2", "space_group": "C2/m", "property": "relaxed structure and formation energy", "method": {"name": "r²SCAN", "program": "dft", "known_error": "On alloys and other crystals with few anions or none in our tests, it missed measured formation enthalpies by 0.05 eV per atom and volumes by 1.5% on average. Its competing phases and elements may have used any of our builds. Put on one zero, their energies agreed within 0.13 meV per atom in nine of ten, but about one magnetic run in fifty ended in another state."}, "notes": ["A learned potential took the relaxation's first steps, and DFT finished it. No distortion of lower symmetry was looked for, except any that an order of spins or orbitals brings, so the crystal may be unstable against one.", "The hull is built from a list of measured and predicted phases of these elements, in the same method. Most of those were relaxed by a learned potential and then loosely by DFT, which in a few left the potential's cell as it was.", "In our tests the cohesive energies of 22 transition metals missed by 0.4 eV per atom on average, and a compound carries its elements' errors in proportion.", "The states at the Fermi level are averaged over about 0.1 eV.", "A label such as Zr1 counts that element's sites, in the structure's order.", "The formation energy is relative to ω-Zr (lower in r²SCAN than its usual form), bcc Nb and graphite.", "Our list of phases has no other structure of this formula, so none was compared."], "values": {"formation_energy_eV_per_atom": -0.752, "energy_above_hull_meV_per_atom": 81, "cohesive_energy_eV_per_atom": 7.36, "band_gap_eV": 0.0, "states_at_fermi_level_per_eV_per_atom": 0.47, "unenhanced_sommerfeld_coefficient_mJ_per_K2_per_mol_of_atoms": 1.11, "density_g_per_cm3": 6.69, "volume_Å3_per_atom": 14.85, "magnetic_order": "none", "dimensions_of_bonding": 3, "is_polar": false, "nearest_neighbours_Å": {"Nb–C": 2.14, "Zr–C": 2.23}, "neighbours": {"Zr1": "4 C (1 at 2.23, 1 at 2.30 and 2 at 2.39 Å), 7 Zr at 3.13 to 3.36 Å and 5 Nb (2 at 3.22, 1 at 3.23 and 2 at 3.31 Å)", "Zr2": "5 C at 2.28 to 2.39 Å, 4 Nb (1 at 3.11, 2 at 3.23 and 1 at 3.35 Å) and 8 Zr (3 at 3.26, 2 at 3.31 and 3 at 3.36 Å)", "Nb": "3 C (1 at 2.14, 1 at 2.16 and 1 at 2.17 Å), 1 Nb at 2.95 Å and 9 Zr at 3.11 to 3.35 Å", "C1": "1 Nb at 2.17 Å and 5 Zr at 2.23 to 2.38 Å", "C2": "2 Nb at 2.14 and 2.16 Å and 4 Zr (1 at 2.28 and 3 at 2.39 Å)"}, "lowest_mixture_of_other_formulas": [{"formula": "Zr6C5", "space_group": "C2/m", "share_of_atoms": 0.733, "formation_energy_eV_per_atom": -0.975, "structure_is_from": "Alexandria"}, {"formula": "Nb2C", "space_group": "Pnma", "share_of_atoms": 0.2, "formation_energy_eV_per_atom": -0.591, "structure_is_from": "the Materials Project"}, {"formula": "Nb", "share_of_atoms": 0.067}], "energy_above_that_mixture_meV_per_atom": 81}, "structure": {"cell": {"a": 10.424, "b": 4.762, "c": 6.457, "beta": 112.07}, "sites": [["Zr", "4i", 0.0146, 0, 0.2503], ["Zr", "4i", 0.3314, 0, 0.9118], ["Nb", "4i", 0.3471, 0, 0.4027], ["C", "4i", 0.1695, 0, 0.0882], ["C", "4i", 0.4986, 0, 0.7408]], "relaxed_in": "r²SCAN", "before_relaxation": {"source": "a calculated one from the Alexandria database", "space_group": "C2/m", "cell": {"a": 10.431, "b": 4.757, "c": 6.495, "beta": 111.56}, "sites": [["Zr", "4i", 0.0126, 0, 0.2483], ["Zr", "4i", 0.3322, 0, 0.9146], ["Nb", "4i", 0.3461, 0, 0.4048], ["C", "4i", 0.1692, 0, 0.088], ["C", "4i", 0.4985, 0, 0.7405]]}}, "notes_on_the_results": {"notes": ["Through its 4 C, Zr1 shares edges with 5 Zr, and corners with 4 Zr (Zr–C–Zr 92 to 179°) and 6 Nb. Through its 5 C, Zr2 shares edges with 7 Zr and 1 Nb, and corners with 4 Zr (Zr–C–Zr 92 to 180°) and 5 Nb. Through its 3 C, Nb shares edges with 1 Zr and 1 Nb, and corners with 11 Zr.", "No lower state came from starting with parallel or opposed spins."]}, "run_times": {"relaxation_and_ground_state": ["The learned potential PET-MAD, first guess at the structure, which DFT may not use (10 atoms): 12 s on 4 vCPUs (Intel Xeon).", "r²SCAN single point, 4 runs (10 atoms): from 10 s (256 k-points, light settings) to 15 s (60 k-points, spin-polarised) on 4 vCPUs (AMD EPYC), summing to 50 s.", "r²SCAN single point, 9 runs: from 7 s (10 atoms, 240 k-points, spin-polarised, light settings) to 20 s (20 atoms, 120 k-points, spin-polarised, light settings) on 16 vCPUs (AMD EPYC), summing to 2.0 min.", "r²SCAN relaxation, 2 runs (10 atoms): 12 s (288 k-points, 5 steps) and 28 s (576 k-points, 4 steps) on 16 vCPUs (AMD EPYC).", "r²SCAN single point with band energies (10 atoms, 288 k-points, bands at 424 k-points): 18 s on 16 vCPUs (AMD EPYC).", "Together these used 51 vCPU-minutes."]}}